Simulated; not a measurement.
{"material": "Ti₃Ir on Cd₂SeTe(001)", "family": "metallic compounds on III–V and II–VI semiconductors", "design": {"semiconductor": "Cd2SeTe", "face": "(001)", "contact": "Ti3Ir"}, "name": "Ti₃Ir on Cd₂SeTe(001)", "semiconductor": "Cd2SeTe", "semiconductor_face": "(001)", "contact": "Ti3Ir", "contact_structure": "relaxed from COD 1537950", "contact_space_group": "Pm-3n", "spin": "none, so any magnetic order is left out", "terminating_element": null, "segregated_element": null, "method": "Periodic cells of alternating semiconductor and contact, each with two interfaces and its own orientation of the contact, which takes the strain. The learned potential PET-MAD chose each cell's endings and arrangement. Our DFT code then relaxed all but the semiconductor's middle in r²SCAN (with that build's own PAW datasets, at 570 eV). That build's own runs of the bulk crystals set its energies and levels against tables of the crystals' lattices, energies of formation and HSE06 band edges. Those tables and the comparison with measurements were made beforehand, with older builds of our DFT code. A barrier joins r²SCAN's Fermi level to the bulk's HSE06 band edges through the electrostatic potential in that middle, with spin–orbit coupling in the valence edge. It and the interface energy are means of the cell's two interfaces. The interface energy is against the bulk semiconductor and the strained contact, whose strain energy is the learned potential's, at the chemical potentials given, which are in the middle of any range that is left free, and against the pure element for any added atoms. That with no reservoir has each cell at the potentials that favour it least, of those that the two crystals allow with the difference between the two mixed elements held as given. A relaxation has settled once its forces are under 0.12 eV/Å and the next step promises under 0.03 eV, or once they are under 0.35 eV/Å and two steps have gained under 0.03 eV.", "check_against_measurements": {"summary": "This method failed its comparison with measurements on such contacts. Against 47 published barriers of cleanly laid contacts on III–V crystals, nearly all pure metals and two on an antimony-covered face, it was 0.30 eV off (root mean square), and 0.19 eV too low on average. The difference between two contacts on one crystal was 0.22 eV off, which is worse than the 0.17 eV of predicting none, though the difference between two semiconductors under one metal did beat that. These compounds, the ordered alloys and interface energies are unchecked. So these values are this method's, and aren't known to be a real contact's.", "properties": {}}, "notes": ["with one cell, the barrier is that of the arrangement found, and another search could give a different one", "every interface is clean and at 0 K; the search lets the outer 3 to 4 Å of each crystal mix, which for a reactive metal can take up most or all of the contact, as that may be only 11 Å thick", "the search is short and can miss the lowest arrangement, and the barriers have no image lowering or band bending", "the k-mesh is shifted to leave out the zone's centre, so states at a band's very edge aren't sampled; a negative barrier means that the Fermi level lies in the band, and its size is rough", "VASP supplied the band edges' small steps from the k-mesh to the true extrema, and the spin–orbit shift", "the two mixed elements' chemical potentials differ as the energies of formation of CdSe and CdTe do, or as nearly as the contact allows", "Cd₂SeTe is an ordered crystal, which stands for the alloy with equal parts", "a parent compound's calculated gap is 0.2 to 0.4 eV too narrow, so this crystal's is probably narrower than the real alloy's", "the comparison with measurements above has no II–VI crystal; in a separate one, electron barriers on ZnS, ZnTe and CdTe were nearly 0.4 eV too low"], "caution": "Some of these results are doubtful; see the notes after them.", "electron_barrier_eV": -0.04, "hole_barrier_eV": 1.14, "hse06_band_gap_eV": 1.1, "interface_energy_J_per_m2": null, "interface_energy_with_no_reservoir_J_per_m2": null, "values_are": "means over the cells", "cells_without_a_result": 0, "barrier_standard_error_eV": 0.18, "barrier_standard_error_is": "from the difference between a cell's two interfaces", "chemical_potentials_against_the_elements_eV": {"Cd": -0.55, "Se": -0.95, "Te": -0.55, "Ti": -0.41, "Ir": -1.24}, "cells": [{"contact_face": "(100)", "contact_strains_percent": [0.7, 0.7], "area_angstrom2": 101.3, "formula": "Cd40Ir20Se27Te21Ti65", "electron_barrier_eV": -0.04, "hole_barrier_eV": 1.14, "interface_energy_J_per_m2": null, "rough_electron_barriers_at_the_semiconductors_upper_and_lower_faces_from_the_field_in_its_middle_eV": [0.14, -0.22], "depth_of_the_deepest_atom_whose_bonding_differs_from_the_bulks_angstrom": 4.6, "k_mesh": [4, 4, 1], "largest_force_eV_per_angstrom": 0.096, "relaxation_settled": true, "thickest_mixed_layer_angstrom": 0.6, "contact_atoms": 85, "contact_atoms_over_3.6_angstrom_from_the_semiconductors": 52, "structure_from_the_learned_potential": {"lattice_angstrom": [[-9.0, 4.501, 0.0], [-4.5, -9.002, 0.0], [-4.276, -1.356, 40.413]], "species": ["Ti", "Ti", "Ti", "Ti", "Ir", "Ir", "Ti", "Ti", "Ti", "Ir", "Ti", "Ir", "Ti", "Ti", "Ti", "Ti", "Ti", "Ti", "Ti", "Ti", "Se", "Se", "Se", "Se", "Se", "Se", "Ti", "Cd", "Cd", "Cd", "Cd", "Cd", "Te", "Te", "Te", "Te", "Te", "Cd", "Cd", "Cd", "Cd", "Cd", "Se", "Se", "Se", "Se", "Se", "Cd", "Cd", "Cd", "Cd", "Cd", "Te", "Te", "Te", "Te", "Te", "Cd", "Cd", "Cd", "Cd", "Cd", "Se", "Se", "Se", "Se", "Se", "Cd", "Cd", "Cd", "Cd", "Cd", "Te", "Te", "Te", "Te", "Te", "Cd", "Cd", "Cd", "Cd", "Cd", "Se", "Se", "Se", "Se", "Se", "Cd", "Cd", "Cd", "Cd", "Cd", "Te", "Te", "Te", "Te", "Te", "Cd", "Cd", "Cd", "Cd", "Cd", "Te", "Se", "Se", "Se", "Se", "Se", "Se", "Ti", "Ti", "Ti", "Ti", "Ti", "Ti", "Ti", "Ti", "Ir", "Ti", "Ti", "Ti", "Ir", "Ir", "Ti", "Ir", "Ti", "Ti", "Ti", "Ti", "Ti", "Ti", "Ti", "Ti", "Ir", "Ir", "Ir", "Ir", "Ti", "Ti", "Ti", "Ti", "Ti", "Ti", "Ti", "Ti", "Ir", "Ir", "Ir", "Ir", "Ti", "Ti", "Ti", "Ti", "Ti", "Ti", "Ti", "Ti", "Ti", "Ti", "Ti", "Ti", "Ti", "Ti", "Ti", "Ti", "Ir", "Ir", "Ir", "Ir", "Ti", "Ti", "Ti", "Ti"], "cartesian_positions_angstrom": [[-10.986, -0.743, -17.766], [-8.702, 3.738, -17.736], [-6.428, -2.999, -17.722], [-4.185, 1.469, -17.686], [-7.654, -5.198, -16.771], [-11.996, -3.043, -16.771], [-10.375, -5.248, -16.781], [-9.24, -2.952, -16.797], [-3.646, -3.005, -16.636], [-5.243, -0.785, -16.583], [-2.484, -0.754, -16.562], [-9.768, 1.494, -16.54], [-6.996, 1.493, -16.46], [-8.165, -0.759, -16.405], [-4.814, -5.28, -16.335], [-5.924, -7.51, -16.278], [-11.092, -0.793, -15.298], [-8.63, 3.84, -15.183], [-6.405, -3.044, -15.119], [-4.274, 1.485, -15.021], [-6.938, -5.606, -14.448], [-6.405, -0.333, -14.379], [-3.777, -7.192, -14.478], [-6.302, 3.083, -14.383], [-4.015, -3.878, -14.265], [-2.194, -0.003, -14.09], [-4.19, -1.481, -13.954], [-9.048, -2.3, -13.927], [-9.404, 1.128, -13.834], [-6.719, -2.733, -12.227], [-11.391, -4.807, -11.839], [-6.739, -6.907, -11.981], [-9.054, 2.329, -11.19], [-4.232, -2.11, -11.053], [-4.745, 2.277, -10.928], [-9.298, -2.348, -10.988], [-4.224, -6.826, -10.977], [-8.998, 0.095, -9.428], [-4.375, -4.48, -9.355], [-4.621, 0.005, -9.233], [-8.919, -4.542, -9.138], [-0.125, 0.02, -9.185], [-11.283, -4.519, -7.812], [-11.189, 0.018, -7.837], [-6.632, -4.49, -7.845], [-6.847, -0.012, -7.819], [-2.343, 0.003, -7.789], [-6.75, 2.25, -6.324], [-11.251, -2.25, -6.324], [-6.75, -6.751, -6.324], [-6.75, -2.25, -6.324], [-2.25, -2.25, -6.324], [-4.5, 2.25, -4.631], [-9.0, -2.25, -4.631], [-4.5, -6.751, -4.631], [-4.5, -2.25, -4.631], [-9.0, 2.25, -4.631], [-9.0, -4.501, -2.94], [-9.0, -0.0, -2.94], [-4.5, -4.501, -2.94], [-4.5, -0.0, -2.94], [0.0, 0.0, -2.94], [-11.251, -4.501, -1.47], [-11.251, -0.0, -1.47], [-6.75, -4.501, -1.47], [-6.75, -0.0, -1.47], [-2.25, -0.0, -1.47], [-6.75, 2.25, 0.0], [-11.251, -2.25, 0.0], [-6.75, -6.751, 0.0], [-6.75, -2.25, 0.0], [-2.25, -2.25, 0.0], [-4.5, 2.25, 1.693], [-9.0, -2.25, 1.693], [-4.5, -6.751, 1.693], [-4.5, -2.25, 1.693], [-9.0, 2.25, 1.693], [-9.0, -4.501, 3.384], [-9.0, -0.0, 3.384], [-4.5, -4.501, 3.384], [-4.5, -0.0, 3.384], [0.0, 0.0, 3.384], [-11.251, -4.501, 4.854], [-11.251, -0.0, 4.854], [-6.75, -4.501, 4.854], [-6.75, -0.0, 4.854], [-2.25, -0.0, 4.854], [-6.75, 2.25, 6.324], [-11.251, -2.25, 6.324], [-6.75, -6.751, 6.324], [-6.75, -2.25, 6.324], [-2.25, -2.25, 6.324], [-4.536, 2.301, 8.051], [-9.004, -2.277, 8.027], [-4.492, -7.021, 8.056], [-4.506, -2.078, 8.041], [-8.978, 2.41, 8.072], [-4.487, -4.549, 9.148], [-10.049, -4.454, 9.541], [-8.729, 0.062, 9.595], [-4.677, 0.176, 9.856], [-12.819, -4.593, 10.271], [-2.163, 0.22, 11.305], [-6.202, -1.494, 11.684], [-1.466, -3.128, 11.692], [-8.238, -5.13, 11.76], [-10.363, -2.043, 11.83], [-6.382, 1.783, 11.868], [-4.374, -4.974, 11.82], [-10.675, -4.512, 12.424], [-8.372, 0.032, 12.463], [-3.785, -2.107, 12.491], [-6.296, -6.42, 12.594], [-3.353, -6.679, 13.669], [-2.253, -4.45, 13.763], [-5.602, 0.092, 13.846], [-9.022, -6.624, 13.864], [-2.847, 0.093, 13.931], [-4.514, -8.814, 13.872], [-1.058, -2.195, 14.009], [-6.687, -2.131, 14.1], [-7.388, 2.416, 14.061], [-9.45, -2.143, 14.112], [-7.938, -4.344, 14.144], [-5.09, -4.298, 14.12], [-10.742, -4.369, 15.094], [-8.413, 0.077, 15.094], [-3.88, -2.15, 15.105], [-6.22, -6.619, 15.118], [-6.202, 1.814, 16.375], [-8.454, -2.678, 16.55], [-1.726, -0.405, 16.334], [-3.93, -4.966, 16.337], [-6.185, -0.986, 16.435], [-8.464, -5.507, 16.435], [-1.693, -3.275, 16.373], [-3.946, -7.74, 16.335], [-3.958, 0.684, 16.38], [-6.172, -3.82, 16.534], [-8.458, 2.959, 16.409], [-10.706, -1.574, 16.346], [-3.966, -2.1, 17.64], [-6.206, -6.638, 17.618], [-8.469, 0.144, 17.661], [-10.695, -4.393, 17.655], [-2.838, 0.134, 18.869], [-5.07, -4.374, 18.914], [-7.324, 2.378, 18.876], [-9.58, -2.114, 18.923], [-5.655, 0.144, 18.924], [-7.876, -4.385, 18.949], [-1.168, -2.121, 18.823], [-3.381, -6.611, 18.901], [-6.766, -2.097, 18.954], [-9.012, -6.635, 18.923], [-2.288, -4.377, 18.9], [-4.505, -8.849, 18.817], [-3.968, -2.137, 20.163], [-6.187, -6.611, 20.162], [-8.483, 0.122, 20.165], [-10.684, -4.348, 20.149], [-6.207, 1.814, 21.472], [-8.46, -2.662, 21.402], [-1.725, -0.424, 21.213], [-3.964, -4.931, 21.461], [-6.211, -0.983, 21.455], [-8.47, -5.502, 21.425], [-1.714, -3.261, 21.361], [-3.946, -7.721, 21.356], [-3.998, 0.692, 21.477], [-6.178, -3.814, 21.408], [-8.442, 2.946, 21.236], [-10.728, -1.55, 21.463]]}, "structure_relaxed_in_r2scan": {"lattice_angstrom": [[-9.0, 4.501, 0.0], [-4.5, -9.002, 0.0], [-4.254, -1.342, 40.351]], "species": ["Ti", "Ti", "Ti", "Ti", "Ir", "Ir", "Ti", "Ti", "Ti", "Ir", "Ti", "Ir", "Ti", "Ti", "Ti", "Ti", "Ti", "Ti", "Ti", "Ti", "Se", "Se", "Se", "Se", "Se", "Se", "Ti", "Cd", "Cd", "Cd", "Cd", "Cd", "Te", "Te", "Te", "Te", "Te", "Cd", "Cd", "Cd", "Cd", "Cd", "Se", "Se", "Se", "Se", "Se", "Cd", "Cd", "Cd", "Cd", "Cd", "Te", "Te", "Te", "Te", "Te", "Cd", "Cd", "Cd", "Cd", "Cd", "Se", "Se", "Se", "Se", "Se", "Cd", "Cd", "Cd", "Cd", "Cd", "Te", "Te", "Te", "Te", "Te", "Cd", "Cd", "Cd", "Cd", "Cd", "Se", "Se", "Se", "Se", "Se", "Cd", "Cd", "Cd", "Cd", "Cd", "Te", "Te", "Te", "Te", "Te", "Cd", "Cd", "Cd", "Cd", "Cd", "Te", "Se", "Se", "Se", "Se", "Se", "Se", "Ti", "Ti", "Ti", "Ti", "Ti", "Ti", "Ti", "Ti", "Ir", "Ti", "Ti", "Ti", "Ir", "Ir", "Ti", "Ir", "Ti", "Ti", "Ti", "Ti", "Ti", "Ti", "Ti", "Ti", "Ir", "Ir", "Ir", "Ir", "Ti", "Ti", "Ti", "Ti", "Ti", "Ti", "Ti", "Ti", "Ir", "Ir", "Ir", "Ir", "Ti", "Ti", "Ti", "Ti", "Ti", "Ti", "Ti", "Ti", "Ti", "Ti", "Ti", "Ti", "Ti", "Ti", "Ti", "Ti", "Ir", "Ir", "Ir", "Ir", "Ti", "Ti", "Ti", "Ti"], "cartesian_positions_angstrom": [[-11.012, -0.777, -17.767], [-8.716, 3.693, -17.706], [-6.404, -3.005, -17.701], [-4.192, 1.428, -17.684], [-7.692, -5.229, -16.746], [-11.968, -3.08, -16.788], [-10.383, -5.253, -16.846], [-9.227, -2.98, -16.9], [-3.668, -3.048, -16.654], [-5.234, -0.819, -16.548], [-2.46, -0.774, -16.558], [-9.802, 1.465, -16.53], [-7.004, 1.47, -16.502], [-8.164, -0.807, -16.414], [-4.83, -5.317, -16.322], [-5.887, -7.521, -16.31], [-11.09, -0.78, -15.337], [-8.605, 3.833, -15.15], [-6.402, -3.041, -15.1], [-4.248, 1.48, -15.038], [-6.941, -5.554, -14.436], [-6.41, -0.294, -14.382], [-3.767, -7.162, -14.5], [-6.259, 3.065, -14.429], [-3.962, -3.87, -14.224], [-2.191, -0.022, -14.05], [-4.226, -1.476, -13.934], [-9.055, -2.207, -13.912], [-9.425, 1.119, -13.827], [-6.669, -2.73, -12.246], [-11.499, -4.914, -11.942], [-6.719, -6.926, -12.008], [-9.138, 2.308, -11.148], [-4.199, -2.106, -11.012], [-4.741, 2.288, -10.918], [-9.214, -2.356, -10.943], [-4.206, -6.825, -10.944], [-8.994, 0.067, -9.412], [-4.386, -4.468, -9.349], [-4.635, 0.008, -9.233], [-8.92, -4.553, -9.127], [-0.13, 0.025, -9.173], [-11.282, -4.52, -7.793], [-11.195, 0.018, -7.814], [-6.629, -4.491, -7.81], [-6.847, -0.008, -7.79], [-2.354, 0.006, -7.765], [-6.75, 2.25, -6.324], [-11.251, -2.25, -6.324], [-6.75, -6.751, -6.324], [-6.75, -2.25, -6.324], [-2.25, -2.25, -6.324], [-4.5, 2.25, -4.631], [-9.0, -2.25, -4.631], [-4.5, -6.751, -4.631], [-4.5, -2.25, -4.631], [-9.0, 2.25, -4.631], [-9.0, -4.501, -2.94], [-9.0, 0.0, -2.94], [-4.5, -4.501, -2.94], [-4.5, 0.0, -2.94], [0.0, 0.0, -2.94], [-11.251, -4.501, -1.47], [-11.251, 0.0, -1.47], [-6.75, -4.501, -1.47], [-6.75, 0.0, -1.47], [-2.25, 0.0, -1.47], [-6.75, 2.25, 0.0], [-11.251, -2.25, 0.0], [-6.75, -6.751, 0.0], [-6.75, -2.25, 0.0], [-2.25, -2.25, 0.0], [-4.5, 2.25, 1.693], [-9.0, -2.25, 1.693], [-4.5, -6.751, 1.693], [-4.5, -2.25, 1.693], [-9.0, 2.25, 1.693], [-9.0, -4.501, 3.384], [-9.0, 0.0, 3.384], [-4.5, -4.501, 3.384], [-4.5, 0.0, 3.384], [0.0, 0.0, 3.384], [-11.251, -4.501, 4.854], [-11.251, 0.0, 4.854], [-6.75, -4.501, 4.854], [-6.75, 0.0, 4.854], [-2.25, 0.0, 4.854], [-6.75, 2.25, 6.324], [-11.251, -2.25, 6.324], [-6.75, -6.751, 6.324], [-6.75, -2.25, 6.324], [-2.25, -2.25, 6.324], [-4.545, 2.359, 8.038], [-9.006, -2.276, 8.01], [-4.49, -7.047, 8.087], [-4.52, -2.06, 8.031], [-8.988, 2.481, 8.029], [-4.482, -4.545, 9.132], [-10.158, -4.438, 9.578], [-8.697, 0.126, 9.534], [-4.901, 0.219, 9.832], [-12.873, -4.094, 10.793], [-2.372, 0.224, 11.21], [-6.193, -1.505, 11.724], [-1.426, -3.044, 11.665], [-8.145, -5.078, 11.786], [-10.224, -1.946, 11.837], [-6.359, 1.852, 11.879], [-4.339, -4.898, 11.838], [-10.57, -4.466, 12.458], [-8.375, 0.025, 12.447], [-3.749, -2.062, 12.475], [-6.226, -6.485, 12.53], [-3.331, -6.685, 13.607], [-2.261, -4.499, 13.675], [-5.578, 0.106, 13.86], [-8.956, -6.651, 13.872], [-2.806, 0.065, 13.902], [-4.466, -8.799, 13.964], [-1.062, -2.224, 14.042], [-6.69, -2.122, 14.201], [-7.4, 2.447, 14.048], [-9.422, -2.222, 14.129], [-7.889, -4.399, 14.238], [-5.079, -4.288, 14.159], [-10.704, -4.397, 15.105], [-8.434, 0.076, 15.059], [-3.871, -2.169, 15.11], [-6.157, -6.627, 15.099], [-6.187, 1.805, 16.362], [-8.425, -2.709, 16.626], [-1.696, -0.405, 16.293], [-3.932, -4.956, 16.312], [-6.161, -0.976, 16.464], [-8.453, -5.541, 16.481], [-1.687, -3.308, 16.346], [-3.922, -7.713, 16.322], [-3.935, 0.68, 16.382], [-6.169, -3.813, 16.62], [-8.457, 2.938, 16.352], [-10.655, -1.596, 16.304], [-3.933, -2.057, 17.628], [-6.248, -6.633, 17.62], [-8.389, 0.124, 17.621], [-10.704, -4.419, 17.629], [-2.823, 0.126, 18.823], [-5.064, -4.376, 18.918], [-7.323, 2.369, 18.83], [-9.556, -2.121, 18.915], [-5.613, 0.13, 18.891], [-7.893, -4.385, 19.034], [-1.13, -2.154, 18.708], [-3.381, -6.603, 18.859], [-6.732, -2.109, 19.026], [-9.043, -6.638, 18.887], [-2.245, -4.398, 18.88], [-4.52, -8.844, 18.708], [-3.942, -2.21, 20.119], [-6.166, -6.613, 20.112], [-8.463, 0.101, 20.14], [-10.709, -4.297, 20.113], [-6.211, 1.838, 21.465], [-8.436, -2.669, 21.443], [-1.701, -0.464, 21.099], [-3.941, -4.965, 21.384], [-6.18, -0.98, 21.418], [-8.48, -5.521, 21.389], [-1.7, -3.284, 21.268], [-3.931, -7.722, 21.25], [-3.973, 0.644, 21.42], [-6.177, -3.808, 21.437], [-8.429, 2.948, 21.106], [-10.696, -1.553, 21.377]]}}], "notes_on_the_results": {"why_null": "Values of interface_energy_J_per_m2 and interface_energy_with_no_reservoir_J_per_m2 that aren't known to be sound are left out.", "notes": ["in cell 1 the two interfaces together are rich in the semiconductor's anions, as the search could choose among a face's endings and add atoms; a real contact with fewer to draw on could have another barrier", "at electron barriers under 0.14 eV the Fermi level is inside r²SCAN's own conduction band, whose electrons may hold the barrier up", "the search could add or remove atoms at the chemical potentials given, as if from a reservoir", "along (001) this ordered alloy is a stack of pure planes, and the search tried only three of each face's four endings, so which parent compound's layer meets the contact, and a surplus of up to a plane, may come from that limit or from only a slight preference"]}, "run_times": ["structure search with the learned potential PET-MAD (173 atoms): 1,171 s on 16 vCPUs (Intel Xeon).", "r²SCAN relaxation of a contact's cell in our DFT code (173 atoms): 480 s on 32 vCPUs (AMD EPYC).", "r²SCAN single point of a contact's cell in our DFT code (173 atoms): 433 s on 60 vCPUs (AMD EPYC).", "r²SCAN single point of the bulk semiconductor in our DFT code (4 atoms): 4 s on 16 vCPUs (AMD EPYC).", "r²SCAN single points of the bulk references in our DFT code, 6 runs (2 to 8 atoms): 5 to 8 s each on 8 vCPUs (AMD EPYC, Intel Xeon).", "r²SCAN single points of the bulk references in our DFT code (1 atoms): 5 s on 16 vCPUs (AMD EPYC)."]}